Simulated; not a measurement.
{"material": "amorphous Al₀.₉Sc₀.₁O₁.₀₉N₀.₂₇ on Si", "family": "amorphous insulators on silicon, germanium and other cubic channels", "design": {"channel": "Si", "host": "Al", "guest": "Sc", "share": 0.1, "nitrogen": 0.2}, "what": "one periodic stack of amorphous Al₀.₉Sc₀.₁O₁.₀₉N₀.₂₇ and Si(001), with two interfaces", "formula": "Al53Sc6N19O76Si88", "method": "A stack is periodic, with two abrupt interfaces on Si(001), and has no native oxide, interlayer, hydrogen or fixed charge. The insulator has just enough extra anions to take the electrons of the faces' cut bonds. The insulator was melted and quenched between the faces by the learned potential PET-MAD, with every mass set to 25 u, under restraints that keep the channel whole, its back bonds free of anions, the anions apart and the film unpolarised. Then r²SCAN relaxed it for up to about eight steps at one k-point, with the channel's inner planes held, and lined up the two sides by the potentials at their atoms. The insulator's edges are medians over 6 cells of the glass alone, which PET-MAD quenched and r²SCAN relaxed. They are from PBE0 with 1/ε∞ of exact exchange, in one snapshot of PET-MAD's zero-point and 300 K vibrations. The channel's edges are HSE06's at r²SCAN's lattice, with the valence edge raised as spin–orbit coupling raises r²SCAN's. The code is our DFT code, but for the channel's lattice and spin–orbit shift and the glass's ε∞, which are VASP's.", "check_against_measurements": {"summary": "This method failed its check, against internal photoemission from one group on 12 channels and photoemission from seven groups on silicon. Between channels, a change in the insulator's conduction edge over the channel's valence edge was 0.68 eV off (root mean square), where 0.5 was allowed and predicting no change gives 0.70. A change of insulator was 0.69 eV off for electrons, against 0.64, and 0.87 for holes, against 0.92. Without silica, both were about twice as far off as predicting no change. Against internal photoemission, the conduction edges of insulators other than silica lay 0.5 eV too low on silicon, on average, and 0.5 eV too high on germanium. Barriers for holes were 0.7 eV too high on average, and Al₂O₃'s and HfO₂'s on silicon 0.9 to 2.3 eV too high. Nine of the alloy channels weren't compared, SiGe among them. The channel's gap, which the barrier for electrons subtracts, is unchecked, as are the density, the permittivity and the bonds.", "properties": {}}, "caveats": ["The potential feels no long-range field, and it sets where the ions near the interface end up, and so the interface's dipole. Melting eight pairs again in r²SCAN moved their mean barriers by up to 0.7 eV, and the standard errors leave that out.", "A stack has a gap if r²SCAN gives it over 0.3 eV at its one k-point. The others are averaged in, and the mean is unsound if they are the majority.", "By our own rule, a cell is partly crystallised if its cations' strongest Bragg peak is over half a perfect crystal's. Glassy ones have 0.15 to 0.4 of it, and some lie between.", "The hybrid's gaps of these glasses can miss those of real films by about 2 eV either way. Silica's is 9.9 eV against a measured 8.9 (Afanas'ev and Stesmans, 2000)."], "why_null": "On silicon, melts by this potential put the conduction edges of Al₂O₃, AlN and ZrO₂ 0.9 to 1.7 eV below those from internal photoemission, so such melts' barriers are left null where the cations are mostly Al or mostly Zr.", "against_photoemission": "This very pair wasn't compared. In the check's Al₂O₃ on Si, the insulator's conduction edge over the channel's valence edge is 1.37 eV below the median of 4 series of measurements (whose values span 0.6 eV), and the barrier for holes is 1.87 eV above the median of 6 series of measurements (whose values span 1.0 eV). Nitrogen moves the valence edge, and this design may miss by another amount.", "this_stack": {"electron_barrier_ev": null, "hole_barrier_ev": null, "r2scan_gap_at_one_k_point_ev": 1.019}, "mean_of_all_stacks": {"electron_barrier_ev": null, "hole_barrier_ev": null, "percent_with_a_gap": 100.0}, "partly_crystallised": false, "strongest_bragg_peak_of_the_cations": 0.233, "mean_atom_of_the_channel_faces": {"bonds_to_insulator_anions": 2.0, "bonds_to_insulator_cations": 0.125, "bonds_along_the_face": 0.0, "share_with_under_four_bonds": 0.0}, "largest_force_left_ev_angstrom": 0.079, "quench_ps": 13.8, "structure_from_learned_potential": {"lattice_angstrom": [[10.88, 0.0, 0.0], [0.0, 10.88, 0.0], [0.0, 0.0, 31.414]], "sites_fractional": [["Si", 0.0041, 0.9617, 0.4375], ["Si", 0.2771, 0.2509, 0.4353], ["Si", 0.9718, 0.4656, 0.4339], ["Si", 0.2784, 0.7547, 0.4381], ["Si", 0.4789, 0.9736, 0.4321], ["Si", 0.7665, 0.2605, 0.4352], ["Si", 0.4765, 0.4668, 0.4393], ["Si", 0.7789, 0.7748, 0.4379], ["Si", 0.1256, 0.3632, 0.3935], ["Si", 0.3774, 0.1171, 0.3881], ["Si", 0.1343, 0.8585, 0.3908], ["Si", 0.3811, 0.6151, 0.3933], ["Si", 0.625, 0.371, 0.3926], ["Si", 0.8852, 0.1163, 0.3953], ["Si", 0.6336, 0.8733, 0.3918], ["Si", 0.8715, 0.6208, 0.3929], ["Si", 0.0007, 0.2443, 0.3482], ["Si", 0.2466, 0.9959, 0.3465], ["Si", 0.9983, 0.7437, 0.3478], ["Si", 0.2473, 0.4973, 0.3491], ["Si", 0.5015, 0.2485, 0.3469], ["Si", 0.753, 0.0021, 0.3483], ["Si", 0.5032, 0.7466, 0.3487], ["Si", 0.7457, 0.5, 0.3479], ["Si", 0.125, 0.125, 0.303], ["Si", 0.375, 0.375, 0.303], ["Si", 0.125, 0.625, 0.303], ["Si", 0.375, 0.875, 0.303], ["Si", 0.625, 0.125, 0.303], ["Si", 0.875, 0.375, 0.303], ["Si", 0.625, 0.625, 0.303], ["Si", 0.875, 0.875, 0.303], ["Si", 0.0, 0.0, 0.2597], ["Si", 0.25, 0.25, 0.2597], ["Si", 0.0, 0.5, 0.2597], ["Si", 0.25, 0.75, 0.2597], ["Si", 0.5, 0.0, 0.2597], ["Si", 0.75, 0.25, 0.2597], ["Si", 0.5, 0.5, 0.2597], ["Si", 0.75, 0.75, 0.2597], ["Si", 0.125, 0.375, 0.2165], ["Si", 0.375, 0.125, 0.2165], ["Si", 0.125, 0.875, 0.2165], ["Si", 0.375, 0.625, 0.2165], ["Si", 0.625, 0.375, 0.2165], ["Si", 0.875, 0.125, 0.2165], ["Si", 0.625, 0.875, 0.2165], ["Si", 0.875, 0.625, 0.2165], ["Si", 0.0, 0.25, 0.1732], ["Si", 0.25, 0.0, 0.1732], ["Si", 0.0, 0.75, 0.1732], ["Si", 0.25, 0.5, 0.1732], ["Si", 0.5, 0.25, 0.1732], ["Si", 0.75, 0.0, 0.1732], ["Si", 0.5, 0.75, 0.1732], ["Si", 0.75, 0.5, 0.1732], ["Si", 0.125, 0.125, 0.1299], ["Si", 0.375, 0.375, 0.1299], ["Si", 0.125, 0.625, 0.1299], ["Si", 0.375, 0.875, 0.1299], ["Si", 0.625, 0.125, 0.1299], ["Si", 0.875, 0.375, 0.1299], ["Si", 0.625, 0.625, 0.1299], ["Si", 0.875, 0.875, 0.1299], ["Si", 0.9951, 0.0018, 0.0872], ["Si", 0.2504, 0.2505, 0.0886], ["Si", 0.9963, 0.5042, 0.0873], ["Si", 0.2519, 0.7502, 0.0869], ["Si", 0.5028, 0.0008, 0.0848], ["Si", 0.7445, 0.2523, 0.0851], ["Si", 0.5001, 0.5029, 0.0864], ["Si", 0.7487, 0.7557, 0.0865], ["Si", 0.1259, 0.3797, 0.0477], ["Si", 0.3784, 0.1331, 0.0443], ["Si", 0.1262, 0.8774, 0.0462], ["Si", 0.3852, 0.6382, 0.0431], ["Si", 0.6194, 0.3777, 0.041], ["Si", 0.8665, 0.1229, 0.0427], ["Si", 0.6316, 0.8813, 0.0399], ["Si", 0.8742, 0.6308, 0.0439], ["Si", 0.0124, 0.2388, 0.0077], ["Si", 0.2317, 0.0244, 0.0061], ["Si", 0.9884, 0.7724, 0.0024], ["Si", 0.2688, 0.4924, 0.0077], ["Si", 0.4675, 0.2798, 0.9971], ["Si", 0.7732, 0.9841, 0.9919], ["Si", 0.5249, 0.7451, 0.9947], ["Si", 0.7262, 0.5285, 0.0022], ["Al", 0.0664, 0.1376, 0.672], ["Al", 0.7859, 0.9715, 0.5636], ["Al", 0.0886, 0.4529, 0.7732], ["O", 0.6607, 0.8331, 0.8681], ["Al", 0.6983, 0.589, 0.7009], ["Al", 0.6246, 0.7252, 0.7778], ["N", 0.0125, 0.3083, 0.7564], ["O", 0.4508, 0.1429, 0.6975], ["O", 0.514, 0.0368, 0.4768], ["O", 0.2645, 0.1762, 0.747], ["O", 0.2479, 0.177, 0.4791], ["Al", 0.1341, 0.094, 0.9348], ["Al", 0.3154, 0.2282, 0.6951], ["N", 0.1239, 0.3784, 0.8292], ["Al", 0.186, 0.7898, 0.851], ["Al", 0.6771, 0.2921, 0.6651], ["O", 0.8688, 0.3643, 0.4501], ["O", 0.4953, 0.7709, 0.5464], ["O", 0.6517, 0.2196, 0.8815], ["N", 0.7446, 0.0029, 0.9376], ["Al", 0.9654, 0.9401, 0.7405], ["O", 0.2885, 0.8964, 0.8742], ["N", 0.0084, 0.4954, 0.9056], ["Al", 0.4939, 0.5376, 0.7839], ["O", 0.3462, 0.9125, 0.7237], ["Al", 0.9018, 0.9103, 0.6436], ["O", 0.0223, 0.7995, 0.7576], ["O", 0.513, 0.5121, 0.4869], ["N", 0.2563, 0.9937, 0.9546], ["N", 0.0476, 0.6914, 0.5522], ["N", 0.3698, 0.1985, 0.8513], ["O", 0.4959, 0.115, 0.5578], ["Sc", 0.6874, 0.5061, 0.6093], ["Al", 0.0369, 0.1136, 0.5812], ["O", 0.5018, 0.9205, 0.6147], ["Al", 0.2001, 0.2403, 0.8512], ["Al", 0.7313, 0.8964, 0.7322], ["Al", 0.6073, 0.9106, 0.9145], ["N", 0.0226, 0.8425, 0.8504], ["Al", 0.0008, 0.0116, 0.8512], ["O", 0.6233, 0.5083, 0.746], ["O", 0.0054, 0.0394, 0.6329], ["O", 0.8817, 0.5311, 0.6061], ["Al", 0.4919, 0.9434, 0.5562], ["O", 0.8205, 0.3608, 0.8023], ["Al", 0.2271, 0.0463, 0.5087], ["Al", 0.4212, 0.4408, 0.6343], ["Al", 0.4994, 0.1812, 0.8981], ["O", 0.8195, 0.7985, 0.5556], ["Al", 0.617, 0.0006, 0.6437], ["N", 0.8441, 0.4905, 0.6949], ["O", 0.2065, 0.5616, 0.9686], ["N", 0.0365, 0.5971, 0.8041], ["Al", 0.0016, 0.3241, 0.9111], ["Sc", 0.462, 0.7021, 0.6162], ["O", 0.3825, 0.9636, 0.7983], ["O", 0.5995, 0.3507, 0.8135], ["O", 0.3271, 0.3817, 0.6831], ["O", 0.0533, 0.0664, 0.7237], ["Al", 0.2362, 0.5159, 0.6804], ["Sc", 0.9847, 0.5989, 0.6737], ["Al", 0.381, 0.0531, 0.7488], ["Al", 0.6656, 0.7552, 0.5294], ["N", 0.4947, 0.8198, 0.9489], ["Al", 0.9362, 0.3769, 0.6244], ["O", 0.388, 0.4203, 0.7869], ["Al", 0.1113, 0.6116, 0.9301], ["Al", 0.3726, 0.9155, 0.9251], ["O", 0.8189, 0.6959, 0.9039], ["O", 0.0121, 0.0221, 0.909], ["O", 0.3324, 0.9382, 0.5342], ["O", 0.3715, 0.3617, 0.4487], ["Al", 0.1278, 0.5946, 0.5094], ["N", 0.8981, 0.8613, 0.46], ["O", 0.6184, 0.163, 0.6346], ["O", 0.4771, 0.5315, 0.5882], ["Al", 0.743, 0.9063, 0.8219], ["O", 0.0312, 0.7387, 0.9526], ["Al", 0.9651, 0.2849, 0.8194], ["O", 0.3763, 0.8692, 0.4474], ["Sc", 0.343, 0.1467, 0.5959], ["O", 0.3626, 0.5905, 0.6555], ["O", 0.4648, 0.6918, 0.7617], ["Sc", 0.9882, 0.8488, 0.5174], ["Al", 0.7868, 0.1284, 0.8942], ["Al", 0.3838, 0.0184, 0.8494], ["O", 0.5697, 0.402, 0.6527], ["N", 0.4874, 0.0147, 0.8952], ["N", 0.2413, 0.7058, 0.4889], ["O", 0.1832, 0.648, 0.8802], ["O", 0.0296, 0.5212, 0.4769], ["N", 0.7198, 0.2617, 0.7209], ["Al", 0.6936, 0.3722, 0.7673], ["N", 0.1378, 0.5609, 0.7246], ["Al", 0.0914, 0.5271, 0.8539], ["Al", 0.6709, 0.2338, 0.5849], ["O", 0.7805, 0.3189, 0.6211], ["Sc", 0.9042, 0.859, 0.9145], ["Al", 0.1338, 0.682, 0.7643], ["O", 0.8297, 0.0092, 0.8558], ["Al", 0.3324, 0.7727, 0.5318], ["O", 0.838, 0.9588, 0.774], ["O", 0.7378, 0.5017, 0.8733], ["O", 0.6358, 0.6408, 0.6508], ["Al", 0.7315, 0.3472, 0.853], ["Al", 0.9077, 0.6813, 0.5835], ["O", 0.0377, 0.2831, 0.5896], ["Al", 0.595, 0.1419, 0.7257], ["O", 0.6218, 0.3661, 0.5609], ["O", 0.9618, 0.2808, 0.9625], ["N", 0.884, 0.2624, 0.8746], ["O", 0.5896, 0.6239, 0.8216], ["O", 0.6244, 0.6318, 0.9878], ["O", 0.7134, 0.7311, 0.7295], ["O", 0.1455, 0.2343, 0.9056], ["O", 0.2204, 0.1578, 0.6564], ["O", 0.7944, 0.4776, 0.961], ["O", 0.6967, 0.2042, 0.4756], ["Al", 0.8942, 0.3344, 0.7154], ["Al", 0.954, 0.7429, 0.8095], ["O", 0.8697, 0.91, 0.6973], ["O", 0.7611, 0.9549, 0.6201], ["Al", 0.1732, 0.3842, 0.5902], ["O", 0.4958, 0.2331, 0.9501], ["O", 0.1916, 0.4957, 0.5506], ["O", 0.9741, 0.2734, 0.6702], ["O", 0.7413, 0.1285, 0.553], ["O", 0.2444, 0.7541, 0.797], ["O", 0.0959, 0.9765, 0.4839], ["O", 0.6485, 0.9336, 0.5341], ["O", 0.64, 0.9984, 0.701], ["O", 0.2906, 0.7232, 0.5849], ["O", 0.9467, 0.0016, 0.5552], ["O", 0.6962, 0.725, 0.4769], ["O", 0.6269, 0.8881, 0.7812], ["O", 0.1891, 0.1073, 0.5621], ["O", 0.3252, 0.3274, 0.6012], ["O", 0.9441, 0.7552, 0.6345], ["Al", 0.1644, 0.6235, 0.5885], ["Al", 0.5576, 0.4976, 0.5383], ["Al", 0.7078, 0.6672, 0.8597], ["N", 0.0801, 0.1317, 0.8204], ["Al", 0.8457, 0.5379, 0.9138], ["Al", 0.4517, 0.2809, 0.8059], ["O", 0.7934, 0.7396, 0.8139], ["O", 0.6758, 0.6056, 0.554], ["O", 0.3625, 0.3854, 0.9917], ["O", 0.887, 0.8779, 0.9856], ["Al", 0.6232, 0.1033, 0.5098], ["N", 0.1216, 0.5055, 0.6332], ["Al", 0.109, 0.1704, 0.7642], ["O", 0.5083, 0.1535, 0.7729], ["O", 0.1161, 0.1299, 0.9924], ["Al", 0.3691, 0.8223, 0.7682]]}, "structure_after_r2scan": {"lattice_angstrom": [[10.88, 0.0, 0.0], [0.0, 10.88, 0.0], [0.0, 0.0, 31.414]], "sites_fractional": [["Si", 0.9986, 0.9627, 0.4343], ["Si", 0.2733, 0.2514, 0.4327], ["Si", 0.9734, 0.4701, 0.4302], ["Si", 0.2768, 0.7595, 0.4361], ["Si", 0.4753, 0.9799, 0.4298], ["Si", 0.7799, 0.2578, 0.4288], ["Si", 0.4742, 0.4659, 0.4364], ["Si", 0.773, 0.7736, 0.4353], ["Si", 0.1265, 0.3664, 0.3917], ["Si", 0.3737, 0.119, 0.386], ["Si", 0.1325, 0.8592, 0.3898], ["Si", 0.3808, 0.6174, 0.3926], ["Si", 0.6255, 0.3688, 0.3923], ["Si", 0.8927, 0.1161, 0.3903], ["Si", 0.6316, 0.8776, 0.391], ["Si", 0.8693, 0.6223, 0.3911], ["Si", 0.0047, 0.2478, 0.3459], ["Si", 0.2451, 0.9951, 0.3454], ["Si", 0.9973, 0.744, 0.3467], ["Si", 0.249, 0.4988, 0.348], ["Si", 0.5016, 0.2491, 0.3461], ["Si", 0.7531, 0.0023, 0.3468], ["Si", 0.5031, 0.7484, 0.348], ["Si", 0.7448, 0.4988, 0.3471], ["Si", 0.125, 0.125, 0.303], ["Si", 0.375, 0.375, 0.303], ["Si", 0.125, 0.625, 0.303], ["Si", 0.375, 0.875, 0.303], ["Si", 0.625, 0.125, 0.303], ["Si", 0.875, 0.375, 0.303], ["Si", 0.625, 0.625, 0.303], ["Si", 0.875, 0.875, 0.303], ["Si", 0.0, 0.0, 0.2597], ["Si", 0.25, 0.25, 0.2597], ["Si", 0.0, 0.5, 0.2597], ["Si", 0.25, 0.75, 0.2597], ["Si", 0.5, 0.0, 0.2597], ["Si", 0.75, 0.25, 0.2597], ["Si", 0.5, 0.5, 0.2597], ["Si", 0.75, 0.75, 0.2597], ["Si", 0.125, 0.375, 0.2165], ["Si", 0.375, 0.125, 0.2165], ["Si", 0.125, 0.875, 0.2165], ["Si", 0.375, 0.625, 0.2165], ["Si", 0.625, 0.375, 0.2165], ["Si", 0.875, 0.125, 0.2165], ["Si", 0.625, 0.875, 0.2165], ["Si", 0.875, 0.625, 0.2165], ["Si", 0.0, 0.25, 0.1732], ["Si", 0.25, 0.0, 0.1732], ["Si", 0.0, 0.75, 0.1732], ["Si", 0.25, 0.5, 0.1732], ["Si", 0.5, 0.25, 0.1732], ["Si", 0.75, 0.0, 0.1732], ["Si", 0.5, 0.75, 0.1732], ["Si", 0.75, 0.5, 0.1732], ["Si", 0.125, 0.125, 0.1299], ["Si", 0.375, 0.375, 0.1299], ["Si", 0.125, 0.625, 0.1299], ["Si", 0.375, 0.875, 0.1299], ["Si", 0.625, 0.125, 0.1299], ["Si", 0.875, 0.375, 0.1299], ["Si", 0.625, 0.625, 0.1299], ["Si", 0.875, 0.875, 0.1299], ["Si", 0.994, 0.0019, 0.0868], ["Si", 0.2482, 0.2523, 0.0878], ["Si", 0.9956, 0.5047, 0.0868], ["Si", 0.2508, 0.7507, 0.0863], ["Si", 0.5007, 0.0024, 0.0845], ["Si", 0.7428, 0.2535, 0.0849], ["Si", 0.4982, 0.5041, 0.0858], ["Si", 0.7479, 0.757, 0.0859], ["Si", 0.124, 0.3815, 0.0458], ["Si", 0.3749, 0.1336, 0.043], ["Si", 0.1243, 0.8778, 0.0447], ["Si", 0.3814, 0.6377, 0.0415], ["Si", 0.6172, 0.3784, 0.0399], ["Si", 0.8639, 0.1234, 0.0422], ["Si", 0.6275, 0.8814, 0.039], ["Si", 0.8709, 0.6296, 0.0427], ["Si", 0.0085, 0.2398, 0.007], ["Si", 0.2274, 0.0261, 0.0044], ["Si", 0.9832, 0.7735, 0.0016], ["Si", 0.2669, 0.492, 0.0049], ["Si", 0.4643, 0.2806, 0.9963], ["Si", 0.7689, 0.9851, 0.9914], ["Si", 0.5216, 0.7452, 0.9937], ["Si", 0.721, 0.5301, 0.0006], ["Al", 0.0503, 0.1427, 0.6704], ["Al", 0.768, 0.9704, 0.5632], ["Al", 0.0777, 0.4545, 0.7714], ["O", 0.6528, 0.8343, 0.8671], ["Al", 0.6878, 0.5918, 0.6997], ["Al", 0.6132, 0.7278, 0.7768], ["N", 0.0022, 0.3109, 0.754], ["O", 0.4388, 0.1471, 0.6953], ["O", 0.5119, 0.0522, 0.4736], ["O", 0.2521, 0.1765, 0.7453], ["O", 0.2411, 0.1781, 0.4765], ["Al", 0.1264, 0.0949, 0.9334], ["Al", 0.3032, 0.2314, 0.6944], ["N", 0.1138, 0.3808, 0.8268], ["Al", 0.1757, 0.7926, 0.8492], ["Al", 0.6646, 0.2899, 0.6604], ["O", 0.8726, 0.3665, 0.4457], ["O", 0.4851, 0.7727, 0.5441], ["O", 0.6428, 0.2194, 0.8788], ["N", 0.739, 0.0035, 0.9364], ["Al", 0.9531, 0.9417, 0.739], ["O", 0.2797, 0.8971, 0.8722], ["N", 0.0006, 0.4959, 0.9036], ["Al", 0.484, 0.539, 0.7831], ["O", 0.3411, 0.915, 0.7216], ["Al", 0.8908, 0.9145, 0.6424], ["O", 0.0097, 0.7991, 0.7542], ["O", 0.5056, 0.5137, 0.4842], ["N", 0.2494, 0.9949, 0.9523], ["N", 0.0355, 0.6983, 0.5498], ["N", 0.3601, 0.1999, 0.8496], ["O", 0.4664, 0.1163, 0.5668], ["Sc", 0.6742, 0.4991, 0.6064], ["Al", 0.0136, 0.1211, 0.5781], ["O", 0.4994, 0.9098, 0.6133], ["Al", 0.1902, 0.2429, 0.8495], ["Al", 0.7189, 0.8993, 0.7317], ["Al", 0.5998, 0.9118, 0.914], ["N", 0.0132, 0.846, 0.8466], ["Al", 0.9901, 0.014, 0.8495], ["O", 0.6124, 0.5105, 0.7445], ["O", 0.9894, 0.0467, 0.6304], ["O", 0.8694, 0.5382, 0.6047], ["Al", 0.4804, 0.9474, 0.5557], ["O", 0.8095, 0.3565, 0.8001], ["Al", 0.2146, 0.0499, 0.5067], ["Al", 0.4054, 0.4418, 0.6314], ["Al", 0.4915, 0.1806, 0.8974], ["O", 0.8037, 0.7986, 0.5543], ["Al", 0.6058, 0.9971, 0.6436], ["N", 0.8375, 0.5003, 0.6956], ["O", 0.2063, 0.558, 0.9645], ["N", 0.0259, 0.5985, 0.8019], ["Al", 0.9917, 0.3248, 0.9106], ["Sc", 0.4527, 0.7028, 0.6145], ["O", 0.3688, 0.9678, 0.7966], ["O", 0.5887, 0.3557, 0.8119], ["O", 0.3105, 0.3829, 0.6803], ["O", 0.0389, 0.069, 0.7216], ["Al", 0.2236, 0.5194, 0.6781], ["Sc", 0.9734, 0.6066, 0.6732], ["Al", 0.3711, 0.0557, 0.7473], ["Al", 0.653, 0.7494, 0.5269], ["N", 0.4883, 0.8206, 0.9476], ["Al", 0.9228, 0.3833, 0.6221], ["O", 0.3778, 0.4212, 0.7846], ["Al", 0.1049, 0.6116, 0.9287], ["Al", 0.3656, 0.9148, 0.9237], ["O", 0.8144, 0.6975, 0.901], ["O", 0.0047, 0.0228, 0.9069], ["O", 0.3239, 0.9441, 0.5319], ["O", 0.3703, 0.3598, 0.4456], ["Al", 0.1196, 0.6036, 0.5072], ["N", 0.8898, 0.8651, 0.4566], ["O", 0.6103, 0.1574, 0.6327], ["O", 0.4601, 0.5331, 0.5855], ["Al", 0.7322, 0.9081, 0.8214], ["O", 0.0252, 0.7387, 0.9512], ["Al", 0.9554, 0.286, 0.818], ["O", 0.3754, 0.874, 0.4458], ["Sc", 0.3069, 0.148, 0.5978], ["O", 0.3505, 0.5918, 0.6531], ["O", 0.4538, 0.694, 0.7608], ["Sc", 0.974, 0.8544, 0.5152], ["Al", 0.7783, 0.1299, 0.8934], ["Al", 0.3737, 0.0202, 0.8482], ["O", 0.5508, 0.3945, 0.6483], ["N", 0.4798, 0.0144, 0.8929], ["N", 0.2337, 0.7134, 0.4866], ["O", 0.1718, 0.65, 0.8776], ["O", 0.0274, 0.5296, 0.4729], ["N", 0.7075, 0.2666, 0.7177], ["Al", 0.6823, 0.3736, 0.7654], ["N", 0.1266, 0.5637, 0.7225], ["Al", 0.0807, 0.5286, 0.852], ["Al", 0.6024, 0.211, 0.578], ["O", 0.7701, 0.3327, 0.6214], ["Sc", 0.8987, 0.8594, 0.9146], ["Al", 0.1227, 0.6841, 0.7624], ["O", 0.8193, 0.0141, 0.8535], ["Al", 0.3229, 0.7777, 0.5302], ["O", 0.8269, 0.9594, 0.7727], ["O", 0.7309, 0.5035, 0.8709], ["O", 0.6246, 0.6341, 0.6488], ["Al", 0.7231, 0.3477, 0.8516], ["Al", 0.8971, 0.6861, 0.5822], ["O", 0.0232, 0.2908, 0.5866], ["Al", 0.5836, 0.1471, 0.7233], ["O", 0.596, 0.3589, 0.5589], ["O", 0.9545, 0.2782, 0.9614], ["N", 0.8748, 0.2646, 0.873], ["O", 0.579, 0.6263, 0.8205], ["O", 0.621, 0.6332, 0.984], ["O", 0.6978, 0.7354, 0.7274], ["O", 0.1351, 0.2348, 0.9033], ["O", 0.2061, 0.1587, 0.6559], ["O", 0.7863, 0.4775, 0.9586], ["O", 0.7326, 0.1796, 0.469], ["Al", 0.8824, 0.3407, 0.7134], ["Al", 0.9422, 0.744, 0.8072], ["O", 0.8567, 0.9129, 0.6959], ["O", 0.749, 0.9533, 0.6191], ["Al", 0.1573, 0.3937, 0.5876], ["O", 0.495, 0.2308, 0.9493], ["O", 0.1812, 0.5054, 0.5487], ["O", 0.9649, 0.2817, 0.668], ["O", 0.7115, 0.1259, 0.5506], ["O", 0.2326, 0.7581, 0.7947], ["O", 0.0846, 0.9796, 0.4817], ["O", 0.6363, 0.9316, 0.5295], ["O", 0.6279, 0.0008, 0.7004], ["O", 0.2798, 0.731, 0.5834], ["O", 0.9243, 0.0095, 0.5518], ["O", 0.6903, 0.7249, 0.4745], ["O", 0.6155, 0.8907, 0.7806], ["O", 0.1658, 0.1069, 0.5593], ["O", 0.3052, 0.3301, 0.5988], ["O", 0.938, 0.7623, 0.6324], ["Al", 0.1528, 0.6325, 0.5868], ["Al", 0.54, 0.4946, 0.5363], ["Al", 0.6985, 0.669, 0.8584], ["N", 0.0687, 0.1348, 0.8184], ["Al", 0.8381, 0.5395, 0.912], ["Al", 0.4418, 0.2831, 0.8048], ["O", 0.7818, 0.7404, 0.8116], ["O", 0.6615, 0.6, 0.5512], ["O", 0.3609, 0.3865, 0.9875], ["O", 0.8818, 0.8783, 0.9835], ["Al", 0.6482, 0.0834, 0.4988], ["N", 0.1083, 0.5131, 0.6308], ["Al", 0.0964, 0.1723, 0.7622], ["O", 0.4974, 0.1577, 0.7706], ["O", 0.1116, 0.1312, 0.9906], ["Al", 0.3593, 0.8255, 0.7668]]}, "definitions": "The barrier for holes is the channel's valence edge less the insulator's, and that for electrons is the insulator's conduction edge less the channel's. By our own rule, the glass's valence edge passes over one filled level for every 20 anions, which in oxides usually puts it 0.2 to 0.7 eV under the highest, and with nitrogen can put it further. Its conduction edge passes over up to as many empty levels that are spread over fewer than ten atoms.", "run_times": ["r²SCAN and HSE06 on the channel's crystal in our DFT code (8 atoms): 26 s on 16 vCPUs (Intel Xeon).", "melt, quench and vibrations of the glass with PET-MAD, 6 runs (123 atoms): 2,637 to 2,858 s each on 4 vCPUs (AMD EPYC).", "r²SCAN relaxation of the glass in our DFT code, 6 runs (123 atoms): 108 to 182 s each on 16 vCPUs (AMD EPYC).", "levels of the glass in our DFT code, once with HSE06 and twice with dielectric-dependent PBE0, 6 runs (123 atoms): 162 to 481 s each on 16 vCPUs (AMD EPYC, Intel Xeon).", "melt and quench of the insulator on the channel with PET-MAD, 10 runs (242 atoms): 594 to 1,226 s each on 16 vCPUs (AMD EPYC, Intel Xeon).", "r²SCAN relaxation of the stack in our DFT code, 10 runs (242 atoms): 80 to 140 s each on 16 vCPUs (AMD EPYC, Intel Xeon)."]}